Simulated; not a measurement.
{"formula": "IrCuZn2", "space_group": "P4/mmm", "property": "surface energy and work function", "of": {"face": "(1 0 0)", "termination": "half a plane of CuZn, with IrZn at 1.91 Å beneath it as cut"}, "method": {"name": "r²SCAN on a slab", "program": "dft", "known_error": "In our r²SCAN tests, work functions were 0.2 eV too low on average and up to 0.7 (37 faces of 16 crystals), and five elements' mean surface energies within 21% of measurement; compounds' are untested."}, "notes": ["The surface stress is rough: in our test on one face of a metal, it went from 0.8 to 1.9 N/m with the mesh and the thickness.", "The cut leaves half of one plane on each side, and a face that ends in a whole plane can have very different values.", "The cut breaks 29.4 Cu–Zn (2.61 Å), 14.7 Ir–Cu (2.70 Å), 14.7 Ir–Zn (2.61 Å) and 14.7 Zn–Zn (2.70 Å) bonds per nm², for the two new faces together.", "The slab is bare and stoichiometric. A learned potential (PET-OMat) chose its cut and starting positions, from which r²SCAN relaxed it. A reconstruction may have been missed, and no other thickness was tried.", "The values leave out spin–orbit coupling."], "values": {"surface_energy_J_per_m2": 1.87, "work_function_eV": 4.17, "tensile_surface_stress_averaged_over_directions_N_per_m": 1.9, "outer_atoms_move_out_from_slab_middle_A": {"Cu": -0.23, "Zn": -0.1}}, "structure": {"cell": {"a": 3.824, "c": 3.563}, "sites": [["Ir", "1a", 0, 0, 0], ["Cu", "1c", 0.5, 0.5, 0], ["Zn", "2e", 0, 0.5, 0.5]], "relaxed_in": "r²SCAN", "starting_structure": "a calculated one from the Alexandria database", "slab": {"atoms": 32, "thickness_A": 15.3, "surface_cell": {"a": 5.23, "b": 5.23, "gamma": 86.0}}}, "ground_state": {"method": "r²SCAN", "program": "dft", "energy_above_hull_meV_per_atom": 0, "magnetic_order": "none"}, "notes_on_the_results": {"notes": ["Another cut of this face gives 1.89 J/m², as the mean of its two sides."]}, "run_times": {"this_property": ["The learned potential PET-OMat, first guess at the structure, which DFT may not use (4 atoms): 10 s on 4 vCPUs (AMD EPYC).", "The learned potential PET-OMat, screening and relaxations of candidate slabs, 3 runs (at most 112 atoms): from 21 s (1 face) to 1.9 min (13 faces) on 16 vCPUs, summing to 2.6 min.", "r²SCAN relaxation in a fixed cell, 4 runs (cell with vacuum, 4 steps): from 20 s to 33 s (both of those: 32 atoms, 49 k-points) on 16 vCPUs (AMD EPYC), summing to 95 s.", "r²SCAN single point, 5 runs: from 11 s (8 atoms, 2,057 k-points) to 61 s (32 atoms, 121 k-points, cell with vacuum) on 16 vCPUs (AMD EPYC), summing to 2.7 min.", "r²SCAN single point, 3 runs: from 16 s (8 atoms, 1,900 k-points) to 25 s (4 atoms, 3,751 k-points) on 4 vCPUs (AMD EPYC), summing to 59 s.", "Together these used 1.9 vCPU-hours.", "These runs were for 4 cuts of its faces together."]}}